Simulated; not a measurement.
{"material": "amorphous SiO₂/largely crystalline HfO₂ with an oxide layer of 75% Ba and 25% Yb", "family": "dipole layers between amorphous silica and largely crystalline hafnia", "design": {"dopant": "Yb", "codopant": "Ba", "share": 75}, "added_cations_1e14_per_cm2": {"Ba": 5.44, "Yb": 1.81}, "method": "Learned potentials made this structure. NEP89 quenched the two films, and PET-MAD relaxed them, and then, with every mass set to 25 u, melted the middle of the stack at 5000 K, held it at 3200 K for 4.5 ps, cooled it to 1400 K in 9 ps and then to 100 K, and relaxed it. r²SCAN in VASP at 420 eV (PAW, Γ point, dipole correction) then relaxed it for up to 12 steps, towards 0.12 eV/Å. Atoms tagged 0 stayed where the potentials put them, and those tagged 2 moved as one body. A threshold shift is the vacuum step of a blank, which is the same stack with a layer of HfO₂, less this stack's. The learned potential is poor for open 4f shells, so it melted Lu in place of Yb, and only the DFT relaxation tells the two apart. There Yb is trivalent, with its 4f electrons held in the core, so their levels are left out of the gap. Our DFT code has no PAW file of Eu, Gd or Yb with 4f in the core, so VASP calculated these cells. The undoped ones are our DFT code's.", "check_against_measurements": {"summary": "This method missed its check against measured shifts twice. At first, against the stack with no layer, only three of La, Al, Y, Mg and Sc had the right sign, where four were asked. The blank was brought in after that, and Ti, Ta, Sr and three lanthanides were tried, the last with Y standing in for them in the melt. Differences between layers were then 0.32 V off (root mean square), where 0.25 was allowed and predicting no change gives 0.44. Against the blank, ten of the 11 shifts were too negative, and two of the three measured as positive weren't reproduced. The most negative shift was about twice the largest reported for it, and for the four new elements with negative measured shifts, differences were no better than predicting none. So the check supports a large change's direction, and not its size. Most measured doses are unknown, and two values are inferred from abstracts. The other elements, and the gap, thickness and energy, are unchecked.", "properties": {"threshold shift": {"bar": "missed, with differences between layers 0.32 V off, where 0.25 was allowed and predicting no change gives 0.44, and two of three measured positive shifts not reproduced", "least_change_taken_as_resolved": "0.75 V"}}}, "limits": "There is no silicon channel, gate metal or fixed charge, and the layer was put at the interface by hand. The potentials have no explicit long-range electrostatics. PET-MAD's energies favour large dipoles more than r²SCAN's do, so it probably exaggerates differences between layers. The slab's free faces can set its gap. The melt's height is fixed by an assumed volume for each oxide, which the added thickness mostly repeats.", "zero_of_the_shifts": "The blank only adds HfO₂ to HfO₂, which should shift nothing, yet its vacuum step lies 0.26 ± 0.05 V from that of the stack with no layer, for an unknown cause. So the zero of these shifts is unsure by about that much, and those from the blank were mostly more negative than the measured ones.", "cells": 127, "threshold_shift_V": {"mean": -1.179, "standard_error": 0.086}, "added_thickness_angstrom": {"mean": 2.938, "standard_error": 0.024}, "slab_gap_r2SCAN_plus_HSE06_opening_eV": {"mean": 4.602, "standard_error": 0.045}, "energy_per_cation_from_crystalline_oxide_eV": {"mean": -1.099, "standard_error": 0.032}, "single_cells_shifts_V": [-1.77, -1.2, -0.31, -2.24, -2.15, -1.37, -0.61, -3.16, -0.28, 0.13, 0.72, -1.1, 0.14, -1.15, -1.87, -2.0, -0.75, -1.61, 0.75, -1.64, -1.45, -1.69, 0.69, -0.64, -0.92, 0.36, -0.39, -0.66, -1.15, -3.16, -2.27, -2.87, -1.52, -2.13, -0.5, -1.87, -1.4, -2.56, 0.28, -2.0, 0.36, -0.31, -2.44, -1.02, -1.63, -0.74, -0.12, -1.17, -1.96, -1.55, -0.44, 0.82, -1.07, -0.21, -2.22, -1.94, -0.19, -1.33, -3.08, -0.49, 0.08, -1.69, -0.99, -2.33, -0.98, 0.9, -0.94, -2.09, -1.55, -1.5, -1.85, -0.65, -0.98, -0.9, -1.45, -1.44, -1.67, -2.65, -0.93, -1.06, -1.49, -1.23, -1.63, -1.19, 0.03, -1.07, -1.24, -2.42, -0.75, -1.57, -1.23, -0.51, 0.14, 0.08, -1.77, -3.08, -1.44, -0.62, -2.51, -1.47, -0.1, 0.97, -2.91, -2.24, -1.43, -1.1, 0.08, 0.43, -2.26, -0.88, -1.72, -2.51, -2.0, -0.87, 0.75, -0.97, -0.83, -1.15, -1.06, -1.41, -2.06, -0.6, -3.9, -1.36, -1.05, -1.3, -0.6], "report": "Means over 127 cells, each ± its standard error. Learned potentials melted, quenched and relaxed them, and r²SCAN relaxed their middles further.\nLeft out: 1 because an atom of the melt reached an outer face.\nThreshold shift from the blank: −1.18 ± 0.09 V. Single cells scatter by 0.97 V, with quartiles of −1.77, −1.19 and −0.60 V.\nThat is a dipole of −0.43 ± 0.03 D for each added cation, counted positive where the hafnia's side is positive.\nFrom the stack with no layer, the shift would be −0.91 ± 0.09 V. The check against measurements didn't settle which zero is better.\nFormal ionic charges on the same atoms, with no electronic screening, would give −1.24 ± 0.34 V from the blank.\nNo measured shift was compared for Ba.\nNo measured shift was compared for Yb.\nBa: effective coordination number 5.4, with Ba–O bonds of 2.70 Å. Of its oxygens, 55% also bind Si and 53% Hf. Its depths have a standard deviation of 2.3 Å.\nYb: effective coordination number 5.2, with Yb–O bonds of 2.19 Å. Of its oxygens, 44% also bind Si and 59% Hf. Its depths have a standard deviation of 2.0 Å.\nAgainst the stack with no layer, Si–O–Si bridges change by −1.7 ± 0.2 a cell, and oxygens on just one Si by +3.5 ± 0.3. Against the blank, whose HfO₂ itself opens about two bridges, they change by +0.4 ± 0.2 and −0.6 ± 0.3.\nThickness added to the stack with no layer: +2.94 ± 0.02 Å. The melt was held 3.01 Å taller, by an assumed 41.4 Å³ for each added cation with its oxygen, so this thickness mostly repeats an input.\nGap of the whole slab: 4.60 ± 0.04 eV, against 5.09 in the blank. It is r²SCAN's mean of 3.67 eV, plus the 0.94 eV that HSE06 adds in 4 of the cells.\nIn r²SCAN the highest filled state lies 92% on O, with 28% in the two unmelted outer layers. In r²SCAN the lowest empty state lies 37% on O, 37% on Hf, 16% on Si, 6% on Ba, with 58% in the two unmelted outer layers. A state's shares are of its weight inside VASP's PAW spheres, and another division would give other shares.\nEnergy to take in a cation from BaO (space group 225, relaxed in r²SCAN in VASP) and Yb₂O₃ (space group 206, relaxed in r²SCAN in VASP): −1.10 ± 0.03 eV. It includes what the fast quench leaves in the glass.\nThe learned potential is poor for open 4f shells, so it melted Lu in place of Yb, and only the DFT relaxation tells the two apart. The undoped ones are our DFT code's.\nr²SCAN's root mean square force on the melted atoms was 0.29 eV/Å before it relaxed them. The largest force left in a cell has a median of 0.21 eV/Å, and is at most 1.59.", "run_times": ["melt and quench of 2 cells with the learned potential PET-MAD, 64 runs (161 atoms): 2,278 to 5,481 s each on 4 vCPUs (AMD EPYC, Intel Xeon).", "r²SCAN relaxation in VASP, 127 runs (161 atoms): 1,347 to 9,140 s each on 16 vCPUs (AMD EPYC, Intel Xeon).", "HSE06 single point in VASP, 4 runs (161 atoms): 1,898 to 2,344 s each on 16 vCPUs (AMD EPYC)."]}